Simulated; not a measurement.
{"formula": "Sr2Pd4AgBi3", "space_group": "P-4m2", "property": "Bader charges", "method": {"name": "r²SCAN+rVV10, with Bader's analysis of the density", "program": "our DFT code", "known_error": "In our tests on over 100 crystals, our DFT code's and VASP's mean charges of an element differed by 0.01 e in the median, and by about 0.3 e at most, in perchlorates, where our DFT code's match a calculation with all the electrons."}, "notes": ["Sites are numbered by element in the order of the structure's list, and are given only where an element's atoms differ by 0.05 e or more.", "A Bader charge is not an oxidation state: in a salt it's usually smaller, and in an alloy it also counts how the atoms share the space.", "Our own script averages the atoms' charges, and gives any maximum of the density on a bond between two like atoms of a non-metal or metalloid to those atoms.", "Electrons between the atoms, as in an electride, count as an atom's unless the density has a maximum there.", "The values leave out spin–orbit coupling."], "structure": {"cell": {"a": 4.748, "c": 10.654}, "sites": [["Sr", "2g", 0, 0.5, 0.2486], ["Pd", "1a", 0, 0, 0], ["Pd", "1b", 0.5, 0.5, 0], ["Pd", "2g", 0, 0.5, 0.6216], ["Ag", "1c", 0.5, 0.5, 0.5], ["Bi", "1d", 0, 0, 0.5], ["Bi", "2g", 0, 0.5, 0.8714]], "relaxed_in": "r²SCAN+rVV10", "starting_structure": "a calculated one from the Alexandria database"}, "values": {"mean_charges_e": {"Sr": 1.44, "Pd": -0.63, "Ag": -0.15, "Bi": -0.06}, "charges_of_unlike_sites_e": {"Pd1": -0.58, "Pd2": -0.59, "Pd3": -0.68}, "mean_basin_volumes_Å3": {"Sr": 20.2, "Pd": 23.3, "Ag": 22.0, "Bi": 28.2}}, "ground_state": {"method": "r²SCAN+rVV10", "program": "our DFT code", "energy_above_hull_meV_per_atom": 20, "magnetic_order": "none"}, "run_times": {"this_property": ["Our DFT code, r²SCAN+rVV10 single point with Bader charges (10 atoms, 384 k-points): 46 s on 4 vCPUs (AMD EPYC)."]}}